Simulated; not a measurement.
{"formula": "Sr2LaBiO6", "space_group": "P2_1/c", "property": "Raman spectrum", "method": {"name": "harmonic modes at Γ, from force constants, Born charges and Raman tensors by perturbation theory in r²SCAN, with Placzek's formula for a powder's areas at 532 nm and 300 K, off resonance", "program": "The DFT code, with our own scripts for the modes, their symmetries and their areas", "known_error": "In our tests on 40 insulators, half of 110 measured Raman lines were met within 1.4%, and nine in ten within 7%; the line of largest area was the one that is measured strongest in 8 of 10 crystals (whose spectra we took from memory), and no efficiency was set against a measured one."}, "notes": ["Strongest means of largest area. Widths aren't calculated, and a narrow line may stand taller.", "The vibrations are calculated without spin–orbit coupling, which can shift them with such heavy atoms.", "The remaining notes are on the crystal's structure and ground state.", "The gap in r²SCAN is typically 20 to 30% too narrow, by our tests."], "caution": "Some of these results are doubtful; see the notes after them.", "values": {"lines_allowed_by_symmetry": 24, "strongest_line_cm-1": 625, "strongest_line_percent_of_area": 60, "strongest_line_efficiency_1e-9_per_cm_per_sr": 1200, "total_efficiency_1e-9_per_cm_per_sr": 2000, "lines": [{"frequency_cm-1": 178, "symmetry": "Ag", "area_percent_of_strongest": 6, "kinetic_energy_and_motion": "O 52%, Sr 48%"}, {"frequency_cm-1": 353, "symmetry": "Ag", "area_percent_of_strongest": 8, "kinetic_energy_and_motion": "O 100%; bends BiO₆ groups"}, {"frequency_cm-1": 359, "symmetry": "Bg", "area_percent_of_strongest": 6, "kinetic_energy_and_motion": "O 99%; bends BiO₆ groups"}, {"frequency_cm-1": 359, "symmetry": "Ag", "area_percent_of_strongest": 7, "kinetic_energy_and_motion": "O 100%; bends BiO₆ groups"}, {"frequency_cm-1": 393, "symmetry": "Bg", "area_percent_of_strongest": 6, "kinetic_energy_and_motion": "O 100%; bends BiO₆ groups"}, {"frequency_cm-1": 457, "symmetry": "Ag", "area_percent_of_strongest": 6, "kinetic_energy_and_motion": "O 100%; stretches Bi–O antisymmetrically"}, {"frequency_cm-1": 472, "symmetry": "Bg", "area_percent_of_strongest": 7, "kinetic_energy_and_motion": "O 100%; stretches Bi–O antisymmetrically"}, {"frequency_cm-1": 625, "symmetry": "Ag", "area_percent_of_strongest": 100, "kinetic_energy_and_motion": "O 100%; stretches Bi–O symmetrically"}], "other_lines_cm-1": [94, 105, 106, 119, 122, 141, 157, 197, 199], "optical_modes_by_where_symmetry_allows_them": {"Raman": "12Ag + 12Bg", "infrared": "17Au + 16Bu"}, "mean_electronic_permittivity": 4.24}, "structure": {"cell": {"a": 5.987, "b": 6.183, "c": 10.443, "beta": 124.69}, "sites": [["Sr", "4e", 0.2626, 0.0492, 0.7485], ["La", "2a", 0, 0, 0], ["Bi", "2d", 0.5, 0, 0.5], ["O", "4e", 0.1605, 0.0466, 0.2674], ["O", "4e", 0.2679, 0.6881, 0.0521], ["O", "4e", 0.3796, 0.2183, 0.062]], "relaxed_in": "r²SCAN", "starting_structure": "a calculated one from the Materials Project"}, "ground_state": {"method": "r²SCAN", "program": "dft", "energy_above_hull_meV_per_atom": 0, "magnetic_order": "none"}, "notes_on_the_results": {"notes": ["Of the 24 lines, 8 are described in full, and 7 of the highest aren't listed at all. What is described has about 88% of the area, and takes in the 8 strongest.", "With a least direct gap of only 2.79 eV in r²SCAN, the Raman strengths are rough, and in our test a gap of 1.2 eV gave ZnO the wrong strongest line. They grow fast as a gap narrows, so any error in the gap shows in them, and a laser of 2.33 eV that is near the real gap, or above it, gives other strengths, by resonance.", "A separate calculation of its harmonic spectrum, by frozen waves, found no imaginary mode at its own wavevectors.", "The remaining notes are on the crystal's structure and ground state.", "Learned potentials relaxed some other structures of this formula and put them higher, and DFT didn't calculate them, so one may still be lower."]}, "run_times": {"this_property": ["r²SCAN DFPT Γ-point phonons, permittivity and Born charges with their ground state (20 atoms, 60 k-points, 96-point k-mesh for the field's response in a reduced basis): 13 min on 16 vCPUs (AMD EPYC).", "r²SCAN DFPT Raman tensors and χ⁽²⁾ with their ground state (20 atoms, 48 k-points, 144-point k-mesh for the field's response in a reduced basis): 39 min on 16 vCPUs (AMD EPYC).", "Together these used 14 vCPU-hours."]}}